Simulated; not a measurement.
{"formula": "V2Mn3Ga", "space_group": "Cmmm", "property": "orbital make-up of the electronic states", "method": {"name": "r²SCAN, with Löwdin's projections of the states", "program": "our DFT code", "known_error": "In our tests on 61 crystals, our DFT code and VASP agreed within 0.05 eV on a centre and 1 point on a share nine times in ten, but another choice of orbitals often changes a share by 10 to 60% of itself, and typically moves a centre by 0.1 eV, or by 0.3 for an early metal's d and 0.7 for a metal's p."}, "notes": ["Our DFT code projects the states on free atoms' orbitals, made orthogonal by Löwdin's method, and our own script averages over energy, so counts and shares are approximate.", "A shell's centre is the mean energy of the middle 80% of its filled states, over all its element's atoms, and its marks are the means around their 10% and 90% points. Its count includes its share of the bonds, so a formally empty shell has one too.", "Energies are from the Fermi level, and states are counted down to −12 eV, or −17 for V 3d, Ga 4s and Ga 4p. A shell may have gaps between its marks, so its centre is a mean and needn't be a level. Weight in a distant band can pull a mark far out, and the centre too.", "Densities of states are of both spins, and are converged to about 5%, except beside narrow peaks and in dips. Those at the Fermi level are averaged over about 0.1 eV, so beside a steep edge they take in its tail.", "The rest of the states lies in shells that aren't named, such as most elements' outer s, or in no orbital, as between the atoms. Most metals' empty p shells aren't projected on, so their neighbours' counts and shares take in part of that weight.", "The remaining notes are on the crystal's structure and ground state.", "r²SCAN can give a metal moments that are too large, or that the real one lacks, and can choose the wrong order.", "r²SCAN's large moments on V or Mn made several metals' volumes over 5% too large in our tests."], "structure": {"cell": {"a": 4.22, "b": 12.662, "c": 3.073}, "sites": [["V", "4i", 0, 0.3371, 0], ["Mn", "2c", 0.5, 0, 0.5], ["Mn", "4j", 0, 0.1691, 0.5], ["Ga", "2a", 0, 0, 0]], "relaxed_in": "r²SCAN", "starting_structure": "a calculated one from the Alexandria database"}, "values": {"filled_shells": {"V 3d": {"electrons_per_atom": 3.9, "centre_eV": -1.94, "lower_mark_eV": -3.7, "upper_mark_eV": -0.7}, "Mn 3d": {"electrons_per_atom": 5.8, "centre_eV": -2.6, "lower_mark_eV": -3.9, "upper_mark_eV": -1.0}, "Ga 4s": {"electrons_per_atom": 1.2, "centre_eV": -7.36, "lower_mark_eV": -9.3, "upper_mark_eV": -3.3}, "Ga 4p": {"electrons_per_atom": 2.8, "centre_eV": -3.39, "lower_mark_eV": -6.4, "upper_mark_eV": -0.9}}, "states_at_the_fermi_level_per_eV_per_atom": 0.4, "mean_states_per_eV_per_atom_in_ranges_from_the_fermi_level": {"−1.5 to 0 eV": 0.8, "−0.3 to 0 eV": 0.53, "0 to 0.3 eV": 0.32, "0 to 1.5 eV": 0.66}, "shares_at_the_fermi_level_percent": {"Mn 3d": 41, "V 3d": 27, "Ga 4p": 10, "Ga 4s": 2, "the rest": 20}, "states_at_the_fermi_level_per_eV_per_atom_of_its_element": {"V 3d": 0.32, "Mn 3d": 0.32, "Ga 4s": 0.049, "Ga 4p": 0.24}}, "ground_state": {"method": "r²SCAN", "program": "our DFT code", "energy_above_hull_meV_per_atom": 3, "magnetic_order": "ferrimagnetic"}, "notes_on_the_results": {"notes": ["Within 1.5 eV of the Fermi level the density of states, per eV and atom and averaged over about 0.1 eV, is highest (1.58) at the upper end of that range. Within 1.5 eV of the Fermi level it is lowest (0.29) at +0.30 eV."]}, "run_times": {"this_property": ["Our DFT code, r²SCAN single point with density of states (6 atoms, 972 k-points, 5,376-point k-mesh for the density of states, spin-polarised): 44 s on 16 vCPUs (AMD EPYC)."]}}